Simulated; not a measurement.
{"formula": "LiNbAs2O7", "space_group": "P1", "property": "point defect", "of": {"defect": "interstitial H"}, "method": {"name": "r²SCAN supercell at one k-point, searched from several starting structures in PBEsol, corrected for its size, and set against HSE06's band edges", "program": "VASP 6.6.1, with our DFT code for the band edges and the permittivity, and pydefect 0.10.1 for the correction"}, "notes": ["Charges from +1 to −1 were calculated, in a supercell of 66 atoms whose images lie 10.1 Å apart. There, at one mean-value k-point, away from Γ, VASP relaxed twelve defect structures with PBEsol, and then, with r²SCAN, the best at each charge that the defect held. A relaxation stops, often at its first step in the second functional, once it is predicted to gain under 4 meV more in the first or 8 meV in the second, and that gain is counted. One that runs out of steps may have up to 50 meV left. The size correction (after Kumagai and Oba) uses a static permittivity of 9.3 to 15.9 by axis.", "Only its likeliest places were calculated, so a lower one may have been missed. Only the nearest neighbours are listed, so longer bonds may be left out. In such a compound of Nb, HSE06's gap may be too wide as well as too narrow, and the levels' depths err with it. The edges' error also passes into the formation energies of charged states, and of those with a shallow or localised carrier.", "The remaining notes are on the crystal's structure and ground state.", "In a wide-gap oxide of Ti, V, Nb, Ta, Mo or W, the gap in r²SCAN is typically 0 to 15% below the measured edge of absorption, by our tests."], "caution": "Some of these results are doubtful; see the notes after them.", "structure": {"cell": {"a": 5.055, "b": 5.184, "c": 6.157, "alpha": 109.6, "beta": 100.72, "gamma": 98.46}, "sites": [["Li", "1a", 0, 0, 0], ["Nb", "1a", 0.6222, 0.1454, 0.419], ["As", "1a", 0.1133, 0.7412, 0.5537], ["As", "1a", 0.466, 0.5383, 0.96], ["O", "1a", 0.2137, 0.705, 0.8228], ["O", "1a", 0.3211, 0.1767, 0.2532], ["O", "1a", 0.3975, 0.8043, 0.4601], ["O", "1a", 0.6309, 0.4143, 0.732], ["O", "1a", 0.7106, 0.8586, 0.133], ["O", "1a", 0.8906, 0.4387, 0.3637], ["O", "1a", 0.9639, 0.0148, 0.636]], "relaxed_in": "r²SCAN", "starting_structure": "a calculated one from the Alexandria database"}, "values": {"host_band_gap_eV": 4.29, "stable_charges": [1, -1], "transition_levels": [{"charges": "+1/-1", "above_valence_band_eV": 2.81, "below_conduction_band_eV": 1.48}], "formation_energy_with_fermi_level_at_valence_band_top_eV": {"+1": -1.84, "-1": 3.78}, "formation_energy_with_fermi_level_in_mid_gap_eV": 0.3, "growth_for_these_energies": {"favours_the_defect": "most", "chemical_potentials_from_elements_at_0_K_eV": {"H": -0.84}, "in_equilibrium_with": ["the phases into which the crystal would decompose, in its place", "solid As₂O₃ from the Materials Project", "solid NbO(AsO₄) from OQMD", "solid Nb₉O₂₁(AsO₄) from the Materials Project", "solid H₂O from the Materials Project"]}}, "ground_state": {"method": "r²SCAN", "program": "our DFT code", "energy_above_hull_meV_per_atom": 50, "magnetic_order": "none"}, "notes_on_the_results": {"notes": ["Aligned by the mean electrostatic potential, HSE06's valence-band top lies 0.52 eV below r²SCAN's, and its conduction-band bottom 0.46 eV above r²SCAN's, whose gap is 3.31 eV with the supercell's settings. Unless it is said below, a deep level stays put while those edges move, so its depth changes by that edge's shift.", "The level (+1/−1) takes more than one electron at once (negative U), and there the charge 0 lies 0.16 eV higher with its electron self-trapped (and its self-interaction taken out).", "At a charge of +1, it has 1 O at 1.01 Å. At a charge of −1, it has 1 O at 0.98 Å, and 2 O atoms have moved 0.7 to 0.9 Å off their sites.", "These energies put the crystal 50 meV per atom above its competing phases of other formulas, so it is taken as level with them, which narrows the chemical potentials' range or fixes them. From H₂ gas at 1000 K and 1 bar, whatever else that would form, H⁺ costs −1.98 eV with the Fermi level at the valence-band top.", "The following capture's numbers are only for information, and aren't settled, since one of its two states is never stable. At a charge of 0 the defect can capture a hole from the valence-band top, which frees 2.98 eV. The atoms then move, by 1.5 amu^½ Å in mass-weighted distance, and give 0.78 eV to phonons, so the emission peaks at 2.20 eV. Of that relaxation, 0.36 eV is the correction for the cell's size, mostly for the ions' polarisation beyond it. The motion and its forces are only those within the cell. By the forces that set off that motion, the phonons' mean energy is 92 meV, and so the Huang–Rhys factor is 8.5. That makes the band 0.63 eV wide at half its height in the cold, and 0.65 eV at 300 K. The two states' parabolas cross 1.5 eV up, which is the classical barrier to capture without light. Any error in HSE06's gap passes into these energies. This capture is at the level (+1/0), 2.98 eV above the valence-band top and 1.31 eV below the conduction-band bottom. That isn't among the levels above, since the state at a charge of 0 misses being stable by 0.16 eV where it comes nearest. In that state the electron traps itself. 78% of its orbital is on one Nb. The Nb's 6 bonds to O, of 1.93 to 2.12 Å, lengthen by between 0.02 and 0.09 Å.", "At a charge of −1 at least one starting structure didn't settle, or rearranged the whole cell, and is left out. In r²SCAN the lowest state at a charge of −1 came from the proton's own structure, and lies 1.19 eV below the best from the other starting structures. From +1 to that state the H stays bonded to O, and one As–O bond lengthens from 1.71 to 2.62 Å.", "H is bonded at −1 as it is at +1, so it isn't a hydride there, and the two electrons are on the host.", "With the Fermi level at the valence-band top, the formation energy is 1.13 eV at a charge of 0. By these runs that charge is never stable.", "H₂ and O₂ are taken as no richer than at 1000 K and 1 bar, and all else is at 0 K. Steam and hydrogen's other gaseous compounds are counted only as solids at 0 K, so in a crystal that hydrogen reduces easily the true formation energy is higher. With the Fermi level less than 1.84 eV above the valence-band top, or less than 0.51 eV below the conduction-band bottom, its energy is below zero, so it would form until it had pushed the Fermi level back. No growth is in equilibrium with so unstable a crystal. Its own atoms' chemical potentials are on average 0.05 eV higher than those that are used, and one element's may be many times that, which would shift the formation energies, but not the levels."], "on_the_method": {"known_error": "This sort of defect wasn't checked systematically, but donors' levels deeper than 0.1 eV were 0.4 eV from measured ones on average, and anion vacancies' 0.6 eV; formation energies were 0.5 eV off for Schottky and Frenkel pairs, nearly all in halides, and a like calculation of neutral oxygen vacancies was 0.8 eV off."}}, "run_times": {"this_property": ["Our DFT code, r²SCAN single point (11 atoms, 80 k-points): 26 s on 4 vCPUs (Intel Xeon).", "Our DFT code, HSE06 single point with band energies (11 atoms, 45 k-points, bands at 3 k-points): 55 s on 16 vCPUs (Intel Xeon).", "Our DFT code, r²SCAN single point with band energies (11 atoms, 140 k-points, bands at 4 k-points): 39 s on 4 vCPUs (Intel Xeon).", "Our DFT code, r²SCAN DFPT Γ-point phonons, permittivity and Born charges with their ground state (11 atoms, 80 k-points, further k-points of its own for the field's response): 47 s on 16 vCPUs (Intel Xeon).", "pydefect, finite-size charge corrections, 25 runs: 2 to 4 s each on 4 vCPUs (AMD EPYC), summing to 69 s.", "Its runs, timed or not, include those on the perfect crystal, and any on an element, but not those behind its hull of competing phases."]}}